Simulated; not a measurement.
{"formula": "ZrSiO4", "space_group": "I4_1/a", "property": "band gap under pressure", "method": {"name": "r²SCAN, from cells of slightly less and more volume with the shape and atoms relaxed, at 0 K", "program": "dft", "known_error": "In our tests of r²SCAN on nine mostly stiff crystals without moments, the gap's dE/d ln V was on average 1.0 eV from the measured one and its dE/dP 7 meV per GPa, though a soft crystal's error per GPa can be many times that."}, "notes": ["The remaining notes are on the crystal's structure and ground state.", "The measured crystal that matches it was made under high pressure, and may be only metastable at normal pressure.", "A real form can lie above another if it is made at high pressure or temperature. DFT can also misrank two forms, as r²SCAN puts rutile above anatase, and hcp Co above bcc.", "The gap in r²SCAN is typically 20 to 30% too narrow, by our tests."], "structure": {"origin_choice": 2, "cell": {"a": 4.739, "c": 10.534}, "sites": [["Zr", "4a", 0, 0.25, 0.125], ["Si", "4b", 0, 0.25, 0.625], ["O", "16f", 0.157, 0.0087, 0.2977]], "relaxed_in": "r²SCAN", "starting_structure": "a measured one from the Crystallography Open Database"}, "values": {"gap_slope_with_pressure_meV_per_GPa": 16.3, "gap_slope_with_log_volume_eV": -3.95, "least_direct_gap_slope_with_log_volume_eV": -3.28, "hydrostatic_bulk_modulus_GPa": 243}, "measured": ["Measured on ZrSiO4 (zircon, I41/amd): bulk modulus 224.9 GPa (single crystal, 300 K, single-crystal X-ray diffraction in diamond-anvil cell).", "Measured on ZrSiO4 (zircon, I41/amd): bulk modulus 233.3 GPa (293 K, resonant ultrasound spectroscopy).", "Measured on ZrSiO4 (zircon, I41/amd): bulk modulus 223.9 GPa (298 K, adiabatic)."], "ground_state": {"method": "r²SCAN", "program": "dft", "energy_above_hull_meV_per_atom": 69, "band_gap_eV": 4.75, "magnetic_order": "none"}, "notes_on_the_results": {"notes": ["With 2% less and more volume (steps of 0.02 in ln V), and the shape and atoms relaxed, the pressure changes by +5.10 and −4.61 GPa, which is a bulk modulus of 243 GPa. Each 1% of volume changes a by 0.26% and c by 0.49%.", "The r²SCAN gap changes by +81 meV when squeezed and by −77 meV when stretched, so dE/d ln V is −3.95 eV and dE/dP is 16.3 meV per GPa.", "The least direct gap changes by +67 meV when squeezed and by −64 meV when stretched, so its dE/d ln V is −3.28 eV and its dE/dP is 13.5 meV per GPa.", "The remaining notes are on the crystal's structure and ground state.", "The crystal lies 69 meV per atom above another structure of this formula, a measured one (COD 9002555) in space group I4_1/amd."]}, "run_times": {"this_property": ["r²SCAN relaxation in a fixed cell, 5 runs (12 atoms, 432 k-points): from 7 s to 18 s (both of those: 3 steps) on 16 vCPUs, summing to 59 s.", "r²SCAN single point with band energies, 3 runs (12 atoms, 75 k-points, bands at 36 k-points): 5 to 8 s each on 4 vCPUs (Intel Xeon), summing to 19 s.", "Together these used 17 vCPU-minutes."]}}